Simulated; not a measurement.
{"formula": "SrRuF5", "space_group": "C2/c", "property": "relaxed structure and formation energy", "method": {"name": "r²SCAN", "program": "dft", "known_error": "On oxides and halides in our tests, it missed measured formation enthalpies by 0.07 eV per atom and volumes by 1% on average. Its competing phases and elements may have used one too. Put on one zero, their energies agreed within 0.13 meV per atom in nine of ten, but about one magnetic run in fifty ended in another state."}, "notes": ["A learned potential took the relaxation's first steps, and DFT finished it. No distortion of lower symmetry was looked for, except any that an order of spins or orbitals brings, so the crystal may be unstable against one.", "The hull is built from a list of measured and predicted phases of these elements, in the same method. Most of those were relaxed by a learned potential and then loosely by DFT, which in a few left the potential's cell as it was.", "In our tests the cohesive energies of 22 transition metals missed by 0.4 eV per atom on average, and a compound carries its elements' errors in proportion.", "A label such as F1 counts that element's sites, in the structure's order.", "The formation energy is relative to fcc Sr (ferromagnetic in r²SCAN, unlike the real metal; the moments lower that metal by about 8 meV per Sr atom), hcp Ru and F₂ molecules.", "Our list of phases has no other structure of this formula, so none was compared.", "The calculation leaves out spin–orbit coupling, which is strong on Ru, and can change or remove the moments, and with them the order and any gap.", "r²SCAN can choose the wrong magnetic order, or give one to a crystal that really has none."], "caution": "Some of these results are doubtful; see the notes after them.", "structure": {"cell": {"a": 9.497, "b": 6.801, "c": 7.944, "beta": 114.76}, "sites": [["Sr", "4e", 0, 0.4532, 0.25], ["Ru", "4a", 0, 0, 0], ["F", "4e", 0, 0.0842, 0.25], ["F", "8f", 0.0108, 0.2898, 0.9712], ["F", "8f", 0.2261, 0.0187, 0.6158]], "relaxed_in": "r²SCAN", "before_relaxation": {"source": "a calculated one from the Alexandria database", "space_group": "C2/c", "cell": {"a": 9.571, "b": 6.929, "c": 7.954, "beta": 114.41}, "sites": [["Sr", "4e", 0, 0.4559, 0.25], ["Ru", "4a", 0, 0, 0], ["F", "4e", 0, 0.0816, 0.25], ["F", "8f", 0.0115, 0.2911, 0.9724], ["F", "8f", 0.2264, 0.0208, 0.6161]]}}, "values": {"formation_energy_eV_per_atom": -2.859, "energy_above_hull_meV_per_atom": 51, "cohesive_energy_eV_per_atom": 4.64, "band_gap_eV": 0.81, "gap_is_direct": false, "least_direct_gap_eV": 0.83, "density_g_per_cm3": 4.04, "volume_Å3_per_atom": 16.64, "magnetic_order": "antiferromagnetic", "kind_of_order_is_decided_in_this_method": true, "net_moment_μB_per_formula_unit": 0.0, "dimensions_of_bonding": 3, "is_polar": false, "nearest_neighbours_Å": {"Ru–F": 1.95, "Sr–F": 2.37}, "neighbours": {"Sr": "7 F at 2.37 to 2.52 Å [distorted SrF₇ pentagonal bipyramid]", "Ru": "6 F (2 at 1.95, 2 at 1.99 and 2 at 2.07 Å) [RuF₆ octahedron, angles 82 to 98°]", "F1": "2 Ru at 2.07 Å (148° apart) and 1 Sr at 2.51 Å", "F2": "1 Ru at 1.99 Å and 2 Sr at 2.45 and 2.52 Å", "F3": "1 Ru at 1.95 Å and 1 Sr at 2.37 Å"}, "shortest_distances_of_other_pairs_Å": {"Sr–Ru": 3.67, "Ru–Ru": 3.97}, "lowest_mixture_of_other_formulas": [{"formula": "SrRuF6", "space_group": "R-3m", "share_of_atoms": 0.857, "formation_energy_eV_per_atom": -2.865, "structure_is_by_analogy": true}, {"formula": "SrF2", "space_group": "Fm-3m", "share_of_atoms": 0.107, "formation_energy_eV_per_atom": -4.24, "structure_is_from": "the Materials Project"}, {"formula": "Ru", "share_of_atoms": 0.036}], "energy_above_that_mixture_meV_per_atom": 51}, "notes_on_the_results": {"notes": ["Through its 7 F, Sr shares edges with 2 Sr and 2 Ru, and corners with 4 Ru. Through its 6 F, Ru shares edges with 2 Sr, and corners with 4 Sr and 2 Ru (Ru–F–Ru 148°).", "The band gap is indirect, from the zone-boundary point k = (1, 0, 0) to the zone-boundary point k = (0.5, 0.5, 0). The least direct gap lies at the zone-boundary point k = (0.5, 0.5, 0). Here k is in the reciprocal axes of the conventional cell.", "Without a U, the gap in r²SCAN of a compound with moments on an open d shell can be several times too narrow."]}, "run_times": {"relaxation_and_ground_state": ["The learned potential PET-MAD, first guess at the structure, which DFT may not use (14 atoms): 14 s on 4 vCPUs (AMD EPYC).", "r²SCAN single point, 4 runs (14 atoms): from 10 s (75 k-points, light settings) to 23 s (45 k-points, spin-polarised) on 4 vCPUs (AMD EPYC), summing to 68 s.", "r²SCAN single point, 13 runs (spin-polarised): from 8 s (14 atoms, 75 k-points, light settings) to 49 s (14 atoms, 189 k-points) on 16 vCPUs (AMD EPYC), summing to 4.2 min.", "r²SCAN relaxation (14 atoms, 72 k-points, spin-polarised, 5 steps): 17 s on 16 vCPUs (AMD EPYC).", "r²SCAN single point with band energies, 2 runs (14 atoms, 189 k-points, spin-polarised): 43 s (bands at 112 k-points) and 64 s (bands at 295 k-points) on 16 vCPUs (AMD EPYC).", "Together these used 1.8 vCPU-hours."]}}